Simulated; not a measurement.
{"formula": "La4RhSb", "space_group": "C2/c", "property": "relaxed structure and formation energy", "method": {"name": "r²SCAN", "program": "dft", "known_error": "On alloys and other crystals with few anions or none in our tests, it missed measured formation enthalpies by 0.05 eV per atom and volumes by 1.5% on average. Its competing phases and elements may have used any of our builds. Put on one zero, their energies agreed within 0.13 meV per atom in nine of ten, but about one magnetic run in fifty ended in another state."}, "notes": ["DFT took every step of the relaxation. No distortion of lower symmetry was looked for, except any that an order of spins or orbitals brings, so the crystal may be unstable against one.", "The values with spin–orbit coupling rest on a further run, with no atom moved. All the others leave it out.", "The hull is built from a list of measured and predicted phases of these elements, in the same method. Most of those were relaxed by a learned potential and then loosely by DFT, which in a few left the potential's cell as it was.", "In our tests the cohesive energies of 22 transition metals missed by 0.4 eV per atom on average, and a compound carries its elements' errors in proportion.", "The states at the Fermi level are averaged over about 0.1 eV.", "A label such as La1 counts that element's sites, in the structure's order.", "The formation energy is relative to double hcp La, fcc Rh and rhombohedral Sb.", "Our list of phases has no other structure of this formula, so none was compared."], "values": {"formation_energy_eV_per_atom": -0.755, "energy_above_hull_meV_per_atom": 102, "cohesive_energy_eV_per_atom": 4.71, "band_gap_eV": 0.0, "states_at_fermi_level_per_eV_per_atom": 0.72, "unenhanced_sommerfeld_coefficient_mJ_per_K2_per_mol_of_atoms": 1.69, "density_g_per_cm3": 6.98, "volume_Å3_per_atom": 30.94, "magnetic_order": "none", "formation_energy_with_spin_orbit_eV_per_atom": -0.755, "band_gap_with_spin_orbit_eV": 0.0, "states_at_fermi_level_with_spin_orbit_per_eV_per_atom": 0.72, "dimensions_of_bonding": 3, "is_polar": false, "nearest_neighbours_Å": {"La–Rh": 2.79, "La–Sb": 3.33, "La–La": 3.34}, "neighbours": {"La1": "7 La at 3.34 to 3.92 Å, 2 Sb at 3.34 and 3.36 Å and 2 Rh at 3.37 and 3.49 Å", "La2": "2 Rh at 2.79 and 2.92 Å (66° apart), 3 Sb (1 at 3.33, 1 at 3.46 and 1 at 3.91 Å) and 7 La at 3.60 to 3.92 Å", "Rh": "8 La (4 at 2.79 to 2.92 and 4 at 3.37 to 3.49 Å) and 2 Rh at 3.11 Å", "Sb": "10 La (8 at 3.33 to 3.46 and 2 at 3.91 Å)"}, "lowest_mixture_of_other_formulas": [{"formula": "La7Rh3", "space_group": "P6_3mc", "share_of_atoms": 0.417, "formation_energy_eV_per_atom": -0.572, "structure_is_from": "the Materials Project"}, {"formula": "La5RhSb2", "space_group": "Pnma", "share_of_atoms": 0.333, "formation_energy_eV_per_atom": -1.047, "structure_is_from": "Alexandria"}, {"formula": "La2Sb", "space_group": "I4/mmm", "share_of_atoms": 0.25, "formation_energy_eV_per_atom": -1.083, "structure_is_from": "the Materials Project"}], "energy_above_that_mixture_meV_per_atom": 102}, "structure": {"cell": {"a": 8.891, "b": 14.884, "c": 6.209, "beta": 115.34}, "sites": [["La", "8f", 0.1129, 0.1959, 0.0709], ["La", "8f", 0.2314, 0.4305, 0.3488], ["Rh", "4e", 0, 0.0043, 0.25], ["Sb", "4e", 0, 0.615, 0.25]], "relaxed_in": "r²SCAN", "before_relaxation": {"source": "a calculated one from the Alexandria database", "space_group": "C2/c", "cell": {"a": 8.907, "b": 14.698, "c": 6.191, "beta": 114.77}, "sites": [["La", "8f", 0.1128, 0.1932, 0.0713], ["La", "8f", 0.2254, 0.429, 0.3458], ["Rh", "4e", 0, 0.0024, 0.25], ["Sb", "4e", 0, 0.6169, 0.25]]}}, "notes_on_the_results": {"notes": ["No lower state came from starting with parallel or opposed spins."]}, "run_times": {"relaxation_and_ground_state": ["The learned potential PET-MAD, first guess at the structure, which DFT may not use (12 atoms): 15 s on 4 vCPUs (AMD EPYC).", "r²SCAN single point, 6 runs (12 atoms): from 34 s (80 k-points, light settings) to 2.0 min (24 k-points, spin-polarised) on 4 vCPUs (Intel Xeon), summing to 6.6 min.", "r²SCAN single point, 22 runs: from 27 s (12 atoms, 288 k-points) to 4.9 min (24 atoms, 48 k-points, spin-polarised, light settings) on 16 vCPUs, summing to 36 min.", "r²SCAN relaxation, 4 runs (12 atoms): from 30 s (105 k-points, 6 steps) to 3.5 min (96 k-points, spin-polarised, 6 steps) on 16 vCPUs (Intel Xeon), summing to 6.8 min.", "r²SCAN single point with band energies (12 atoms, 144 k-points, bands at 188 k-points): 70 s on 16 vCPUs (Intel Xeon).", "r²SCAN single point with density of states (12 atoms, 48 k-points, 384-point k-mesh for the density of states): 24 s on 16 vCPUs (Intel Xeon).", "r²SCAN+SOC single point with density of states (12 atoms, 48 k-points, 384-point k-mesh for the density of states): 2.3 min on 16 vCPUs (Intel Xeon).", "Together these used 13 vCPU-hours."]}}